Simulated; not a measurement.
{"formula": "La2IrAuC", "space_group": "P4/mmm", "property": "Mössbauer parameters", "of": {"nucleus": "193Ir"}, "method": {"name": "r²SCAN", "program": "dft", "known_error": "These runs use's own PAW data, which differ from the ground state's."}, "notes": ["Spin–orbit coupling is left out, which can move the gradients at and beside Ir and Au. In our tests it moved some heavy elements' by next to nothing, and Bi's in Bi₂Se₃ by over half."], "structure": {"cell": {"a": 5.382, "c": 3.853}, "sites": [["La", "2e", 0, 0.5, 0.5], ["Ir", "1a", 0, 0, 0], ["Au", "1c", 0.5, 0.5, 0], ["C", "1b", 0, 0, 0.5]], "relaxed_in": "r²SCAN", "starting_structure": "a calculated one from the Alexandria database"}, "values": {"sites": {"Ir": {"isomer_shift_mm_per_s": 1.69, "quadrupole_splitting_mm_per_s": -11.34, "Vzz_1e21_V_per_m2": -73.5, "asymmetry": 0, "Vzz_axis": "along c (towards a neighbouring C)"}}}, "ground_state": {"method": "r²SCAN", "program": "dft", "energy_above_hull_meV_per_atom": 0, "magnetic_order": "none"}, "notes_on_the_results": {"notes": ["The parameters are for atoms at rest. Velocities are for the γ ray of 73 keV. The splitting has the sign of eQVzz, for the ground level's tabulated quadrupole moment Q of +751 mb (Stone, IAEA, INDC(NDS)-0833, 2021).", "By Löwdin's projections in the DFT code, Ir's d orbitals hold 7.75 electrons, and dxy + dx²−y² − (dxz + dyz)/2 − dz² is +0.62, with z along the axis of Vzz. These counts move charge from anions to cations, so they compare only between sites with like neighbours, and to about 0.03 electron. A positive imbalance makes Vzz more positive, but uneven p orbitals, which aren't counted, often outweigh it.", "The isomer shift is against Ir metal, from the density at the nucleus by a straight line that is fitted to the measured shifts of 7 sites. So few sites make the known error itself unsure, and five of them are complex ions, which we calculated in salts of our own choice."]}, "run_times": {"this_property": ["r²SCAN single point with electric field gradients (5 atoms, 3,388 k-points): 53 s on 4 vCPUs (Intel Xeon).", "r²SCAN single point with electric field gradients on a coarser k-mesh as a check (5 atoms, 1,584 k-points): 47 s on 4 vCPUs (Intel Xeon).", "r²SCAN single point (5 atoms, 784 k-points): 13 s on 4 vCPUs (AMD EPYC).", "Together these used 7.5 vCPU-minutes."]}}